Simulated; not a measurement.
{"formula": "Ba2SrSeO6", "space_group": "Fm-3m", "property": "point defect", "of": {"defect": "Li on Sr's site"}, "method": {"name": "r²SCAN supercell at one k-point, searched from several starting structures in PBEsol, corrected for its size, and set against HSE06's band edges", "program": "VASP 6.6.1, with our DFT code for the band edges and the permittivity, and pydefect 0.10.1 for the correction", "known_error": "Twenty-four acceptors' levels were 0.26 eV from measured ones on average, and mostly too deep, and localised holes were up to 0.8 eV too deep; formation energies were 0.5 eV off for Schottky and Frenkel pairs, nearly all in halides, and a like calculation of neutral oxygen vacancies was 0.8 eV off."}, "notes": ["Charges from +1 to −1 were calculated, in a supercell of 60 atoms whose images lie 10.3 Å apart. There, at one mean-value k-point, away from Γ, VASP relaxed nine defect structures with PBEsol, and then, with r²SCAN, the best at each charge that the defect held. A relaxation stops, often at its first step in the second functional, once it is predicted to gain under 4 meV more in the first or 8 meV in the second, and that gain is counted. One that runs out of steps may have up to 50 meV left. The size correction (after Kumagai and Oba) uses a static permittivity of 16.8.", "This Li has no valence electron left to give once the defect's charge is −1, so at +1 the further holes are on the host's atoms. Only the nearest neighbours are listed, so longer bonds may be left out. HSE06 often makes so wide a gap too narrow, by a few tenths of an eV or, in the widest, by over 2 eV, so levels may lie further from one edge or both than is given, and one just inside the true gap may be missed. The edges' error also passes into the formation energies of charged states, and of those with a shallow or localised carrier.", "The remaining notes are on the crystal's structure and ground state.", "The gap in r²SCAN is typically 20 to 30% too narrow, by our tests."], "caution": "Some of these results are doubtful; see the notes after them.", "values": {"host_band_gap_eV": 4.57, "stable_charges": [1, 0, -1], "transition_levels": [{"charges": "+1/0", "above_valence_band_eV": null, "below_conduction_band_eV": null}, {"charges": "0/-1", "above_valence_band_eV": 0.89, "below_conduction_band_eV": 3.67, "kind": "hole localised at the defect"}], "formation_energy_with_fermi_level_at_valence_band_top_eV": {"+1": 1.13, "0": 1.14, "-1": 2.04}, "formation_energy_with_fermi_level_in_mid_gap_eV": -0.25, "growth_for_these_energies": {"favours_the_defect": "most", "chemical_potentials_from_elements_at_0_K_eV": {"Li": -2.42, "Sr": -5.13}, "in_equilibrium_with": ["O₂ gas at 1000 K and 1 bar", "solid BaO from the Materials Project", "solid Li₂O from the Materials Project", "solid BaSeO₃ from the Materials Project"]}, "unpaired_electrons": {"+1": 0, "0": 1, "-1": 0}, "capture_of_a_carrier": {"charge_before": 0, "captures": "electron", "zero_phonon_line_eV": 3.67, "relaxation_energy_eV": 1.04, "mean_phonon_energy_meV": 56, "huang_rhys_factor": 18.7, "classical_barrier_to_nonradiative_capture_eV": 1.66, "emission_peak_if_radiative_eV": 2.63, "emission_width_at_300_K_eV": 0.64}}, "structure": {"cell": {"a": 8.379}, "sites": [["Ba", "8c", 0.25, 0.25, 0.25], ["Sr", "4a", 0, 0, 0], ["Se", "4b", 0.5, 0.5, 0.5], ["O", "24e", 0.2838, 0, 0]], "relaxed_in": "r²SCAN", "starting_structure": "a calculated one from the Materials Project"}, "ground_state": {"method": "r²SCAN", "program": "our DFT code", "energy_above_hull_meV_per_atom": 0, "magnetic_order": "none"}, "notes_on_the_results": {"notes": ["Aligned by the mean electrostatic potential, HSE06's valence-band top lies 0.82 eV below r²SCAN's, and its conduction-band bottom 0.38 eV above r²SCAN's, whose gap is 3.37 eV with the supercell's settings. Unless it is said below, a deep level stays put while those edges move, so its depth changes by that edge's shift.", "The level (+1/0) isn't settled, since if the localised hole comes out too deep, it comes out too near the valence band. The crossing (+1/−1) doesn't depend on that, and lies 0.45 eV above the valence-band top. At the level (0/−1) the hole is localised on a single O (one with 4 Ba, 1 Li and 1 Se neighbours). Its energy is taken from the orbital that it empties, in the distorted cell with that orbital filled, since r²SCAN would spread it out, and moves with the valence-band top from r²SCAN to HSE06.", "At a charge of −1, it has 6 O at 2.28 to 2.36 Å, where Sr had 6 O at 2.38 Å. At a charge of +1, it has 5 O at 2.00 to 2.50 Å, where Sr had 6 O at 2.38 Å (of which 1 O is now 2.81 Å away), and lies 0.3 Å off the site, and two O have formed a bond of 1.53 Å. At a charge of 0 the defect has the localised hole. 62% of its orbital is on one O, with 29% in all on two more O nearby. The first O's bond to Se, of 1.85 Å, lengthens by 0.02 Å, its bond to Li, of 2.31 Å, lengthens by 0.22 Å, and its 4 bonds to Ba, of 2.87 Å, lengthen by between 0.07 and 0.12 Å.", "At a charge of 0 the defect can capture an electron from the conduction-band bottom, which frees 3.67 eV. The atoms then move, by 2.9 amu^½ Å in mass-weighted distance, and give 1.04 eV to phonons, so the emission peaks at 2.63 eV. Of that relaxation, 0.37 eV is the correction for the cell's size, mostly for the ions' polarisation beyond it. The motion and its forces are only those within the cell. By the forces that set off that motion, the phonons' mean energy is 56 meV, and so the Huang–Rhys factor is 19. That makes the band 0.57 eV wide at half its height in the cold, and 0.64 eV at 300 K. The two states' parabolas cross 1.7 eV up, which is the classical barrier to capture without light. Any error in HSE06's gap passes into these energies. Stiff modes rule the phonons' mean energy, so the Huang–Rhys factor is a lower bound. The electron is taken from its band's edge, though by this method it first traps itself in this crystal, by 0.89 eV, which would lower the zero-phonon line by as much. In our tests in GaN, this method's emission peaks were 0.15 to 0.9 eV too low.", "By this method a hole also traps itself in the perfect crystal, by 0.49 eV, so no more than the rest of its depth binds it to the defect.", "These numbers aren't settled, and are only for information. Counted from the valence-band top, the runs put the level (+1/0) at 0.01 eV.", "O₂ is taken as no richer than at 1000 K and 1 bar, and all else is at 0 K. With the Fermi level less than 2.53 eV below the conduction-band bottom its energy is below zero, so it would form until it had pushed the Fermi level back."]}, "run_times": {"this_property": ["Our DFT code, r²SCAN single point (10 atoms, 4×4×4 k-mesh): 4 s on 4 vCPUs (AMD EPYC 9R45).", "Our DFT code, HSE06 single point with band energies (10 atoms, 4×4×4 k-mesh, bands at 1 k-point): 20 s on 16 vCPUs (Intel Xeon).", "Our DFT code, r²SCAN single point with band energies (10 atoms, 5×5×5 k-mesh, bands at 4 k-points): 9 s on 4 vCPUs (Intel Xeon).", "Our DFT code, r²SCAN DFPT Γ-point phonons, permittivity and Born charges with their ground state (10 atoms, 4×4×4 k-mesh, further k-points of its own for the field's response): 54 s on 4 vCPUs (Intel Xeon Platinum 8488C).", "pydefect, finite-size charge corrections, 11 runs: 1 to 2 s each on 4 vCPUs (AMD EPYC), summing to 18 s.", "Its runs, timed or not, include those on the perfect crystal, and any on an element, but not those behind its hull of competing phases."]}}